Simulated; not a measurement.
{"subject": "Segregation of Cu in place of Mo to the coincidence interface of tetragonal MoSi2(110) with N-terminated TiN(111)", "series": ["Guests in place of Mo at the coincidence interface of tetragonal MoSi2(110) with N-terminated TiN(111), in which the guest changes", "Cu in place of Mo at the interfaces of MoSi2 (C11b), in which the other material or the faces that meet changes"], "method": "Plane-wave PAW r²SCAN, at a cutoff of 510 eV, with no spin–orbit coupling, zero-point energy or entropy. The periodic cell has 141 sites and one guest for every 0.71 nm² of the interface, 9.0 Å from its images. Its size is fixed, and its second interface, whose atoms are held, is 14.2 Å away across the MoSi2. The learned potential PET-MAD proposed forms at the interface from 35 starts. r²SCAN relaxed 6 of those forms, mostly the likeliest to be lowest. The perfect crystal, in a cell of 81 sites, was searched likewise. Throughout, the perfect crystal included, the guest replaces one Mo atom. It may prefer another sort of site, which isn't compared here. A guest beside a vacancy wasn't tried, and a large one may lie lower there. Nor was it tried on the sites of the TiN or inside that, where it may lie lower. Relaxations ran to 0.015 eV/Å, looser than the program's default, on 6 k-points with a Gaussian smearing of 0.25 eV. Each energy is a single point on 35 k-points, at a smearing of 0.15 eV, with a search for lower electronic states, extrapolated to no smearing. In those the program solves a few k-points and interpolates to the rest, which isn't its default, and the search's trials take a coarser mesh. The other cells' meshes are about as dense. The other methods are such single points on r²SCAN's lowest structures, scaled to their own volume of MoSi2: PBEsol (480 eV, lengths × 0.9978) and RPBE (480 eV, lengths × 1.0101). Neighbours are an element's atoms up to 1.25 times as far as its nearest. A segregation energy is a form's energy less that of the guest's lowest form in the perfect crystal, so a negative one means that the interface binds it. The perfect crystal's lowest form was also relaxed in r²SCAN in a cell of 432 sites. That changes its lowest energy by -0.04 eV in r²SCAN, -0.04 eV in PBEsol and -0.03 eV in RPBE, and the segregation energies count from there. Whether the guest would dissolve or precipitate isn't tested.", "known_errors": "In our tests on 6 cases at interfaces, twice the area moved the lowest segregation energy by 0.04 eV on average (8% of the mean size, and at most 0.11 eV), and the change in the work of separation by 0.07 eV on average (8% of the mean size, and at most 0.18 eV). Harder searches on other potentials found a form over 0.05 eV lower, in the bulk or at the interface, in none of 20 random cases, and on the faces in 4 of 20. None of those tests had a compound wire or SiO2. In MoSi2 and WSi2 a defect's energy can converge slowly with the cell's size. So a weak binding's sign may differ at a lower coverage. ", "lab_check": "Too few measurements could be compared to pass or fail our segregation energies at interfaces. Against the only one, a loosely measured enthalpy at Al's interface with Al₂O₃, r²SCAN bound the guest too weakly, by 57% of the measured size.", "clean_interface": {"method": "r²SCAN", "surface_cells_of_wire_and_partner": [4, 9], "angle_between_their_shortest_lattice_vectors_deg": 0.1, "wire_strain_percent": 0, "partner_principal_strains_percent": [0.9, 0.6], "wire_thickness_A": 14.2, "partner_thickness_A": 9.4, "wire_atoms_in_a_full_layer": 12, "wire_atoms_added_at_the_interface": 6, "wires_outer_layers": [{"atoms": 6, "spacing_from_the_partners_first_layer_A": 0.97}, {"atoms": 12, "spacing_from_the_partners_first_layer_A": 3.25}], "pairs_across_the_interface": {"Mo-N": {"shortest_A": 2.11, "within_2.7_A": {"pairs_per_nm2": 8.5, "mean_A": 2.15}}, "Mo-Ti": {"shortest_A": 2.66, "within_3.77_A": {"pairs_per_nm2": 8.5, "mean_A": 2.81}}, "Si-N": {"shortest_A": 1.81, "within_2.18_A": {"pairs_per_nm2": 16.9, "mean_A": 1.86}}, "Si-Ti": {"shortest_A": 2.41, "within_3.25_A": {"pairs_per_nm2": 14.1, "mean_A": 2.8}}}, "work_of_separation_J_m2": 3.15, "parted_face": "The faces keep the interface's own arrangement or number of atoms, so they aren't both perfect.", "work_of_adhesion_against_a_perfect_face_J_m2": 2.27, "work_of_parting_one_layer_within_the_wire_J_m2": 4.23, "found_by": "learned potentials' searches over translations and the number of the wire's formula units, with the lowest forms relaxed in r²SCAN. The orientation and termination were chosen, and the interface was kept sharp."}, "in_the_perfect_crystal": [{"form": "in place of Mo", "r²SCAN": {"site_without_the_guest": {"neighbours": "10 Si at a mean 2.60 Å and 4 Mo at a mean 3.20 Å", "Voronoi_volume_A3": 13.3}, "guest_to_neighbours_A": {"Si": [2.61, 2.61, 2.62, 2.62, 2.62, 2.62, 2.63, 2.63, 2.65, 2.65], "Mo": [3.21, 3.21, 3.23, 3.23]}, "guest_Voronoi_volume_A3": 13.6, "largest_move_of_the_host_A": 0.03, "guest_Bader_charge_e": 0.01}}], "at_the_interface": [{"form": "off its site, on the plane, with one Mo site left empty 2.3 Å away", "such_places_per_nm2": 2.82, "r²SCAN": {"site_without_the_guest": {"neighbours": "3 N at a mean 2.15 Å, 4 Si at a mean 2.78 Å, 3 Ti at a mean 2.81 Å and 3 Mo at a mean 3.07 Å", "Voronoi_volume_A3": 13.2}, "guest_off_that_site_A": 2.32, "guest_to_neighbours_A": {"N": [1.99, 2.48], "Si": [2.31, 2.34, 2.71], "Mo": [2.72, 2.78, 3.37], "Ti": [2.74, 3.11, 3.41]}, "guest_Voronoi_volume_A3": 13.9, "largest_move_of_the_host_A": 0.18, "guest_Bader_charge_e": 0.13, "segregation_energy_eV": -2.83}}, {"form": "in place of Mo, 2.0 Å from the plane (the roomiest site)", "such_places_per_nm2": 1.41, "r²SCAN": {"site_without_the_guest": {"neighbours": "9 Si at a mean 2.62 Å, 4 Mo at a mean 3.24 Å and 3 N at a mean 3.66 Å", "Voronoi_volume_A3": 14.1}, "guest_to_neighbours_A": {"Si": [2.47, 2.5, 2.59, 2.67, 2.67, 2.7, 2.7, 2.72, 3.02], "Mo": [3.09, 3.09, 3.28, 3.28], "N": [3.16]}, "guest_Voronoi_volume_A3": 14.7, "largest_move_of_the_host_A": 0.47, "guest_Bader_charge_e": -0.12, "segregation_energy_eV": -0.84}}, {"form": "in place of Mo, 2.1 Å from the plane (the tightest site)", "such_places_per_nm2": 1.41, "r²SCAN": {"site_without_the_guest": {"neighbours": "9 Si at a mean 2.53 Å and 2 Mo at a mean 3.11 Å", "Voronoi_volume_A3": 12.8}, "guest_to_neighbours_A": {"Si": [2.39, 2.55, 2.55, 2.55, 2.59, 2.63, 2.64, 2.64, 2.69], "Mo": [3.11, 3.12]}, "guest_Voronoi_volume_A3": 13.5, "largest_move_of_the_host_A": 0.12, "guest_Bader_charge_e": -0.22, "segregation_energy_eV": -0.82}}], "lowest_form": {"segregation_energy_eV": {"r²SCAN": -2.83, "PBEsol": -2.28, "RPBE": -2.43}, "agreement": "The methods agree on the sign. In r²SCAN, PBEsol and RPBE the interface binds the guest. They span 0.55 eV, or 19% of the largest."}, "cohesion": {"method": "The cell is parted between its two materials by 13 Å of vacuum, with a dipole correction, and relaxed. The change in the work of separation is the guest's energy on the faces less that in its lowest form at the interface (Rice and Wang's measure), so a positive one strengthens it and a negative one embrittles it. This is ideal brittle parting, with no plasticity, and it matters only as far as the guest gathers there. r²SCAN relaxed 4 of the potential's forms on the faces. The two materials stay joined at the cell's second interface.", "lab_check": "This sort missed its lab check, of the sign of a guest's effect on adhesion. With the guest in the lowest form that counted on either face, r²SCAN (in some cases r²SCAN+rVV10) had the right sign in 12 of 13 cases where it lowers a measured adhesion, and in 6 of 11 where it raises one (3 of 11 before we found values on oxides' faces unsound, and stopped counting them). With the guest kept on the wire's face those were 9 of 13 and 9 of 11. Most of the measurements are loose, and a bare face can be far more reactive than a real one.", "doubts": ["Some of these results are doubtful; see the notes after them."], "with_the_guest_on_the_face_of_the_wire": {"form": "0.5 Å beneath the outermost plane of the face of MoSi2, though open to the vacuum, with one Mo site left empty 2.0 Å away", "r²SCAN": {"site_without_the_guest": {"neighbours": "4 Si at a mean 2.49 Å and 3 Mo at a mean 2.89 Å"}, "guest_off_that_site_A": 2.01, "guest_to_neighbours_A": {"Si": [2.41, 2.51, 2.63], "Mo": [2.53, 2.97]}, "largest_move_of_the_host_A": 1.25, "guest_Bader_charge_e": -0.01, "change_in_work_function_eV": -0.49, "segregation_energy_eV": -4.12}, "change_in_work_of_separation_eV_per_guest": {"r²SCAN": -1.29, "PBEsol": -1.9, "RPBE": -1.56}, "at_this_coverage": {"r²SCAN": {"J_m2": -0.29, "percent_of_the_clean_work": -9.3}}, "agreement": "The methods agree on the sign. In r²SCAN, PBEsol and RPBE it lowers the work of this parting, which may not be the easiest. They span 0.61 eV, or 32% of the largest."}, "with_the_guest_on_the_face_of_the_other_material": "No form there counted, so there's no value, though that parting may be the easier one.", "notes_on_the_results": {"doubts": ["The host's moves on the faces count from a stored cell, which moves by up to 1.1 Å with no guest.", "In r²SCAN, PBEsol and RPBE, on the faces, the cell without the guest is magnetic, and the guest can change its moments.", "So its faces are metastable, and the value of a guest that disturbs them is unsure by up to about 0.3 eV."]}}, "structure": {"about": "The lowest form at the interface, relaxed in r²SCAN, in Å, from the guest outwards. The interface is normal to z.", "cell": [[9.035, 0.0, 0.0], [4.496, 7.837, 0.0], [1.022, 0.592, 23.645]], "atoms": "Cu 0.00 0.00 0.00; N -0.43 1.29 1.46; Si 1.40 0.38 -1.79; Si -0.89 -1.03 -1.91; N 1.26 -1.64 1.38; Si -1.70 2.06 0.42; Mo -0.95 1.63 -1.95; Ti 1.29 0.34 2.39; Mo 2.72 -0.53 0.31; N -1.87 -1.51 1.46; Ti -1.78 0.21 2.55; Mo 1.43 -2.38 -1.91; Ti -0.33 -2.27 2.53; Si 1.30 -3.19 0.42; N 2.93 1.30 1.38; Si -3.14 0.23 -1.92; N -3.24 1.37 1.25; Si 1.41 2.93 -1.89; N -0.25 -0.56 3.71; Ti -0.15 3.00 2.53; Si -3.14 -2.34 0.41; Mo 0.28 -0.36 -4.13; Si -0.89 -3.65 -1.91; Si 3.76 -1.10 -1.87; N -1.89 3.71 1.28; Mo -3.10 -2.36 -2.03; N 1.26 2.06 3.71; Ti 2.85 -2.27 2.56; Mo 3.69 1.62 -1.94; N -1.77 2.06 3.80; N 2.76 -0.55 3.75; Si -2.00 0.96 -4.15; Si 0.24 2.26 -4.15; Ti 2.69 2.99 2.51; Si 4.26 2.06 0.41; Ti -3.31 -2.26 2.82; Si -1.99 -1.66 -4.19; Si 2.52 0.95 -4.15; Ti 4.29 0.24 2.54; N -4.64 -1.48 1.34; N -3.26 -0.52 3.85; Ti -0.26 1.17 4.94; Si 0.28 -2.97 -4.15; N 1.27 -3.18 3.79; Si 2.52 -1.67 -4.13; N -3.24 -3.86 1.48; N -1.73 -3.18 3.82; Ti 1.23 -1.44 4.94; Ti -1.75 -1.43 5.04; Ti 2.76 1.20 4.93; Mo -2.01 3.57 -4.21; N 4.43 3.71 1.23; Mo -4.26 -0.36 -4.19; Mo 2.51 3.55 -4.20; N 4.27 2.05 3.79; Ti -3.28 1.16 5.02; N 1.24 0.30 6.20; Ti 1.25 3.80 5.03; N -1.73 0.30 6.22; Ti -1.74 3.81 5.01; Si -0.85 -0.98 -6.43; Si 1.37 0.30 -6.42; N -0.23 -2.29 6.23; Si -4.25 -2.97 -4.19; Mo -0.87 1.61 -6.44; Si 4.76 2.24 -4.17; Si -5.34 -3.65 -1.94; N -0.25 2.89 6.20; Si 5.89 2.92 -1.99; N -4.79 -3.19 3.84; Mo 1.39 -2.29 -6.44; Ti 5.77 2.92 2.74; Ti -4.75 -1.44 5.04; Si -3.14 0.30 -6.43; N 2.75 -2.30 6.21; Si 1.39 2.93 -6.43; N 2.75 2.90 6.21; Si -0.87 -3.61 -6.43; N -3.26 -2.31 6.27; Si 3.66 -0.99 -6.43; Ti -0.25 -0.58 7.47; Mo -3.12 -2.30 -6.44; N 4.25 0.31 6.21; Mo 3.64 1.61 -6.44; Ti 4.25 3.80 5.02; Ti 1.24 2.02 7.43; Ti -1.79 2.04 7.45; Ti 2.75 -0.58 7.43; Ti -3.26 -0.56 7.52; Ti 1.26 -3.23 7.45; Ti -1.73 -3.20 7.52; Mo 0.26 -0.33 -8.71; N -0.24 1.17 8.64; Ti 4.26 2.03 7.47; N 1.28 -1.45 8.64; N -1.67 -1.40 8.59; N 5.76 2.91 6.24; Si -1.99 0.98 -8.71; Si 0.24 2.27 -8.70; Si -2.00 -1.63 -8.68; N 2.76 1.16 8.59; Si 2.51 0.98 -8.69; Si -5.39 -3.61 -6.43; N -3.25 1.15 8.49; Si 0.28 -2.92 -8.71; Si 2.50 -1.63 -8.70; Si 5.90 2.93 -6.43; N 1.25 3.65 8.50; N -1.74 3.79 8.48; Ti -4.78 -3.21 7.53; Mo -2.02 3.59 -8.69; Mo -4.26 -0.33 -8.69; Mo 2.50 3.59 -8.69; N -4.87 -1.39 8.50; Si -4.23 -2.93 -8.68; Si 4.74 2.27 -8.69; Mo 1.28 0.30 10.12; N 4.26 3.79 8.49; Si -1.09 -1.07 10.31; Si -0.97 1.58 10.31; Si 1.27 -2.28 10.31; Si 1.28 3.10 10.24; Si 3.70 -1.08 10.24; Si 3.46 1.57 10.28; Mo -3.25 0.37 10.52; Si -0.85 -0.95 -11.01; Mo -0.88 1.63 -10.99; Si 1.34 0.32 -11.07; Mo 1.38 -2.26 -10.98; Si -3.14 0.33 -10.95; Si 1.39 2.93 -10.96; Si -3.29 -2.34 10.75; Si -0.88 -3.57 -10.95; Mo -3.11 -2.26 -10.91; Si 3.63 -0.94 -10.96; Mo 3.61 1.64 -10.91; Si -3.13 2.96 -10.90; Mo 3.58 4.18 10.52; Mo -5.54 -3.65 10.53; Si 5.81 2.93 10.67; Si -5.41 -3.60 -10.86"}, "run_times": ["relaxations with the learned potential PET-MAD, which propose the guest's sites, 3 runs (81 to 141 atoms): 52 to 466 s each on 16 vCPUs (AMD EPYC, Intel Xeon).", "r²SCAN relaxation, 16 runs (81 to 141 atoms): 67 to 1,758 s each on 8 vCPUs (AMD EPYC, AMD EPYC 9755, Intel Xeon, Intel Xeon 6975P-C).", "r²SCAN single point, with a search for lower electronic states, in the DFT code, 4 runs (81 atoms): 231 to 467 s each on 8 vCPUs (AMD EPYC, Intel Xeon).", "PBEsol stresses of the perfect crystal, for its lattice, in the DFT code (3 atoms): 20 s on 16 vCPUs (AMD EPYC).", "PBEsol single point, with a search for lower electronic states, in the DFT code, 4 runs (81 atoms): 82 to 722 s each on 8 vCPUs (AMD EPYC, Intel Xeon).", "RPBE stresses of the perfect crystal, for its lattice, in the DFT code (3 atoms): 19 s on 16 vCPUs (AMD EPYC).", "RPBE single point, with a search for lower electronic states, in the DFT code, 4 runs (81 atoms): 97 to 234 s each on 8 vCPUs (AMD EPYC, Intel Xeon).", "r²SCAN single point, with a search for lower electronic states, in the DFT code (141 atoms): 1,029 s on 16 vCPUs (AMD EPYC).", "r²SCAN single point, with a search for lower electronic states, in the DFT code, 6 runs (141 to 432 atoms): 46 to 75 s each on one H100.", "PBEsol single point, with a search for lower electronic states, in the DFT code, 4 runs (141 to 432 atoms): 27 to 44 s each on one H100.", "PBEsol single point, with a search for lower electronic states, in the DFT code, 2 runs (141 atoms): 29 to 33 s each on one H200.", "RPBE single point, with a search for lower electronic states, in the DFT code, 4 runs (141 to 432 atoms): 32 to 48 s each on one H100.", "RPBE single point, with a search for lower electronic states, in the DFT code, 2 runs (141 atoms): 32 to 33 s each on one H200.", "r²SCAN relaxation (141 atoms): 34 s on one H200.", "r²SCAN relaxation, 6 runs (141 to 432 atoms): 20 to 163 s each on one H100.", "r²SCAN single point, with a search for lower electronic states, in the DFT code (141 atoms): 35 s on one H200.", "rev-vdW-DF2 stresses of the perfect crystal, for its lattice, in the DFT code (3 atoms): 36 s on 16 vCPUs (Intel Xeon).", "rev-vdW-DF2 single point, with a search for lower electronic states, in the DFT code, 2 runs (81 atoms): 104 to 126 s each on 8 vCPUs (AMD EPYC).", "rev-vdW-DF2 single point, with a search for lower electronic states, in the DFT code, 2 runs (432 atoms): 35 to 36 s each on one H100."]}